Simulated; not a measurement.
{"formula": "BaNpO3", "space_group": "Pm-3m", "property": "Bader charges", "method": {"name": "r²SCAN+U (U = 1 eV on Np), with Bader's analysis of the density", "program": "our DFT code", "known_error": "In our tests on over 100 crystals, our DFT code's and VASP's mean charges of an element differed by 0.01 e in the median, and by about 0.3 e at most, in perchlorates, where our DFT code's match a calculation with all the electrons."}, "notes": ["A Bader charge is not an oxidation state: in a salt it's usually smaller, and in an alloy it also counts how the atoms share the space.", "Our own script averages the atoms' charges, and gives any maximum of the density on a bond between two like atoms of a non-metal or metalloid to those atoms.", "The values leave out spin–orbit coupling.", "The remaining notes are on the crystal's structure and ground state.", "A real form can lie above another if it is made at high pressure or temperature. DFT can also misrank two forms, as r²SCAN puts rutile above anatase, and hcp Co above bcc.", "The ground state's moments on neptunium are the spins alone, without the orbital moments that spin–orbit coupling brings. The real moments on neptunium, and their order, may be quite different, or they may vanish.", "With spin–orbit coupling a gap in r²SCAN+U is usually too narrow, so it needn't be nearer the real one than the gap without.", "r²SCAN+U can choose the wrong magnetic order, or give one to a crystal that really has none."], "caution": "The crystal's structure or ground state is in some doubt; see the notes after the results.", "structure": {"cell": {"a": 4.443}, "sites": [["Ba", "1a", 0, 0, 0], ["Np", "1b", 0.5, 0.5, 0.5], ["O", "3c", 0, 0.5, 0.5]], "relaxed_in": "r²SCAN+U (U = 1 eV on Np)", "starting_structure": "a calculated one from the Materials Project"}, "values": {"mean_charges_e": {"Ba": 1.6, "Np": 2.46, "O": -1.35}, "mean_basin_volumes_Å3": {"Ba": 25.6, "Np": 15.8, "O": 15.4}}, "ground_state": {"method": "r²SCAN+U", "program": "our DFT code", "energy_above_hull_meV_per_atom": 45, "magnetic_order": "antiferromagnetic"}, "notes_on_the_results": {"notes": ["The remaining notes are on the crystal's structure and ground state.", "The crystal lies 45 meV per atom above another structure of this formula, one built by analogy with a form of BaPuO₃, in space group Pnma."]}, "run_times": {"this_property": ["Our DFT code, r²SCAN+U single point with Bader charges (10 atoms, 6×6×6 k-mesh, spin-polarised): 18 s on 4 vCPUs (AMD EPYC)."]}}